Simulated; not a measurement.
{"formula": "Na3SrNp2S6", "space_group": "C2/m", "property": "relaxed structure and formation energy", "method": {"name": "r²SCAN", "program": "dft", "known_error": "On compounds of Pa to Cm in our tests, with or without rVV10, it missed over 50 measured formation enthalpies by 0.07 to 0.08 eV per atom and 147 volumes by 2.2% on average."}, "notes": ["A learned potential took the relaxation's first steps, and DFT finished it. No distortion of lower symmetry was looked for, except any that an order of spins or orbitals brings, so the crystal may be unstable against one.", "The values with spin–orbit coupling rest on a further run, with no atom moved and the spins started along c. All the others leave it out. With Pa to Cm we haven't tested the coupling's effect on the formation energy against measurement, and it can differ much between functionals and between programs.", "The hull is built from a list of measured and predicted phases of these elements, in the same method. Most of those were relaxed by a learned potential and then loosely by DFT, which in a few left the potential's cell as it was.", "In our tests the cohesive energies of Th to Cm missed by up to 1 eV per atom.", "A label such as Na1 counts that element's sites, in the structure's order.", "The formation energy is relative to bcc Na, fcc Sr (ferromagnetic in r²SCAN, unlike the real metal; the moments lower that metal by about 8 meV per Sr atom), α-Np and orthorhombic S₈.", "Our list of phases has no other structure of this formula, so none was compared.", "A partly filled 5f shell has several states in r²SCAN, and a calculation can end in one that is up to 0.1 eV per atom above the lowest, with another gap and another ranking of the magnetic orders.", "The moments on neptunium are the spins alone, without the orbital moment, which opposes the spin and is usually as large or larger. The real moments on neptunium, and their order, may be quite different, or they may vanish.", "Neptunium has no stable isotope, so this crystal is radioactive.", "r²SCAN can give a metal moments that are too large, or that the real one lacks, and can choose the wrong order."], "caution": "Some of these results are doubtful; see the notes after them.", "values": {"formation_energy_eV_per_atom": -1.908, "energy_above_hull_meV_per_atom": 18, "cohesive_energy_eV_per_atom": 4.53, "band_gap_eV": 0.0, "states_at_fermi_level_per_eV_per_atom": 0.19, "unenhanced_sommerfeld_coefficient_mJ_per_K2_per_mol_of_atoms": 0.45, "density_g_per_cm3": 4.69, "volume_Å3_per_atom": 24.26, "magnetic_order": "ferromagnetic", "kind_of_order_is_decided_in_this_method": false, "net_moment_μB_per_formula_unit": 7.0, "formation_energy_with_spin_orbit_eV_per_atom": -1.892, "band_gap_with_spin_orbit_eV": 0.0, "states_at_fermi_level_with_spin_orbit_per_eV_per_atom": 0.21, "dimensions_of_bonding": 3, "is_polar": false, "nearest_neighbours_Å": {"Np–S": 2.69, "Na–S": 2.87, "Sr–S": 2.94}, "neighbours": {"Na1": "6 S (4 at 2.87 and 2 at 3.01 Å) [NaS₆ octahedron, angles 85 to 95°]", "Na2": "6 S at 2.88 to 3.03 Å [NaS₆ octahedron, angles 85 to 95°]", "Sr": "6 S (4 at 2.94 and 2 at 2.97 Å) [SrS₆ octahedron, angles 84 to 96°]", "Np": "6 S at 2.69 to 2.81 Å [NpS₆ octahedron, angles 84 to 95°]", "S1": "2 Np at 2.77 Å, 3 Na (1 at 2.88 and 2 at 3.03 Å) and 1 Sr at 2.97 Å", "S2": "3 Np (2 at 2.80 and 1 at 2.81 Å) and 3 Na (1 at 3.01 and 2 at 3.02 Å)", "S3": "1 Np at 2.69 Å, 3 Na (2 at 2.87 and 1 at 2.98 Å) and 2 Sr at 2.94 Å"}, "lowest_mixture_of_other_formulas": [{"formula": "Na2NpS3", "space_group": "C2/m", "share_of_atoms": 0.5, "formation_energy_eV_per_atom": -1.746, "structure_is_by_analogy": true}, {"formula": "NaNpS2", "space_group": "R-3m", "share_of_atoms": 0.333, "formation_energy_eV_per_atom": -1.927, "structure_is_from": "OQMD"}, {"formula": "SrS", "space_group": "Fm-3m", "share_of_atoms": 0.167, "formation_energy_eV_per_atom": -2.464, "structure_is_from": "the Materials Project"}], "energy_above_that_mixture_meV_per_atom": 18}, "structure": {"cell": {"a": 17.735, "b": 4.095, "c": 8.207, "beta": 102.35}, "sites": [["Na", "2a", 0, 0, 0], ["Na", "4i", 0.3369, 0, 0.6686], ["Sr", "2c", 0, 0, 0.5], ["Np", "4i", 0.3356, 0, 0.1691], ["S", "4i", 0.1708, 0, 0.6068], ["S", "4i", 0.1736, 0, 0.0666], ["S", "4i", 0.491, 0, 0.2399]], "relaxed_in": "r²SCAN", "before_relaxation": {"source": "a calculated one from the Alexandria database", "space_group": "C2/m", "cell": {"a": 17.743, "b": 4.08, "c": 8.23, "beta": 102.93}, "sites": [["Na", "2a", 0, 0, 0], ["Na", "4i", 0.3368, 0, 0.6679], ["Sr", "2c", 0, 0, 0.5], ["Np", "4i", 0.3335, 0, 0.1659], ["S", "4i", 0.1709, 0, 0.6119], ["S", "4i", 0.1746, 0, 0.0643], ["S", "4i", 0.4888, 0, 0.2386]]}}, "notes_on_the_results": {"notes": ["The states at the Fermi level are averaged over about 0.1 eV. Its bands overlap so little that this average may be what gives it most of them, so they and the Sommerfeld coefficient are only rough.", "Through its 6 S, Na1 shares edges with 6 Na, 2 Sr and 4 Np, and corners with 4 Sr and 2 Np. Through its 6 S, Na2 shares edges with 6 Na, 2 Sr and 4 Np, and corners with 1 Sr and 5 Np. Through its 6 S, Sr shares edges with 6 Na, 2 Sr and 4 Np, and corners with 6 Na. Through its 6 S, Np shares edges with 6 Na, 2 Sr and 4 Np, and corners with 6 Na.", "The magnetic order is undecided, since an order that lay near or below parallel spins in rougher runs has no final run on this structure.", "Any gap is under 0.05 eV, as the valence and conduction bands touch or nearly do. They are at most 0.01 eV apart. r²SCAN puts the filled 5f levels of neptunium too high and the empty ones too low, which can close a gap, and then makes its magnetic order unreliable.", "With spin–orbit coupling it has no gap, as the valence and conduction bands, of both spins together, overlap by at least 0.07 eV. Without it there is none, as they touch.", "Its bands, in r²SCAN, touch or overlap only slightly, and that functional can close a real gap."]}, "run_times": {"relaxation_and_ground_state": ["The learned potential PET-OMat, first guess at the structure, which DFT may not use (12 atoms): 10 s on 4 vCPUs (AMD EPYC).", "r²SCAN single point (12 atoms, 36 k-points, spin-polarised): 98 s on 4 vCPUs (AMD EPYC).", "r²SCAN single point, 22 runs (spin-polarised): from 16 s (12 atoms, 162 k-points, light settings) to 16 min (24 atoms, 144 k-points) on 16 vCPUs (AMD EPYC), summing to 51 min.", "r²SCAN single point (24 atoms, 180 k-points, spin-polarised): 16 min on 32 vCPUs (AMD EPYC).", "r²SCAN relaxation (12 atoms, 162 k-points, spin-polarised, 6 steps): 1.7 min on 16 vCPUs (AMD EPYC).", "r²SCAN relaxation, 3 runs (24 atoms, spin-polarised): from 7.3 min (48 k-points, 5 steps) to 12 min (80 k-points, 5 steps) on 32 vCPUs (AMD EPYC), summing to 30 min.", "r²SCAN relaxation, with its SCF unconverged, 3 runs (24 atoms, spin-polarised): from 86 s (48 k-points) to 3.7 min (81 k-points, 1 step) on 16 vCPUs (AMD EPYC), summing to 8.6 min.", "r²SCAN single point with band energies, 5 runs (12 atoms, 350 k-points, spin-polarised): from 11 min (bands at 15 k-points) to 15 min (bands at 364 k-points) on 16 vCPUs (AMD EPYC), summing to 66 min.", "r²SCAN single point with density of states (12 atoms, 72 k-points, 576-point k-mesh for the density of states, spin-polarised): 1.9 min on 16 vCPUs (AMD EPYC).", "r²SCAN+SOC single point with density of states (12 atoms, 72 k-points, 576-point k-mesh for the density of states): 6.0 min on 16 vCPUs (AMD EPYC).", "r²SCAN+SOC single point with band energies (12 atoms, 72 k-points, bands at 19 k-points): 3.9 min on 16 vCPUs (AMD EPYC).", "Together these used 61 vCPU-hours."]}}